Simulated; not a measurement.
{"formula": "Ca3Cu2O4Br2", "space_group": "I4/mmm", "property": "infrared spectrum", "method": {"name": "r²SCAN+rVV10, from the harmonic vibrations at Γ and the Born charges, with those charges from Berry phases, and with the electronic permittivity in HSE06", "program": "dft", "known_error": "In our tests of r²SCAN on 200 measured infrared and Raman lines of 41 crystals, half of the frequencies were within 1.6% and nine in ten within 7%, soft ones worst, but no intensity was compared with a measurement; none of those tests was on a magnet."}, "notes": ["In our tests HSE06's electronic permittivity was 5% below the measured one in MnO, and 7 to 25% below PBEsol+U's in four oxides.", "By symmetry, the optical modes are 4A1g + B1g + 5Eg, seen in Raman spectra alone; 4A2u + 5Eu, seen in infrared spectra alone; and B2u, seen in neither.", "Only a few kinds of bond are examined in naming a mode's motion, so it may also stretch others.", "The magnetic order has less symmetry than the atoms, and the modes are averaged over its domains, so any splitting that it causes is left out.", "The lines are at their harmonic, transverse frequencies. Stability away from Γ wasn't calculated. Intensities are areas, averaged over directions and for a mole of the formula as it's written. A relative one has the largest as 100, and is null where symmetry forbids the line. Brackets give the direction of the field that is absorbed. Only the main shares of the kinetic energy are given.", "The remaining notes are on the crystal's structure and ground state.", "Without a U, the gap in r²SCAN+rVV10 of a compound with moments on an open d shell can be several times too narrow.", "r²SCAN+rVV10 can choose the wrong magnetic order, or give one to a crystal that really has none."], "structure": {"cell": {"a": 3.838, "c": 23.416}, "sites": [["Ca", "2a", 0, 0, 0], ["Ca", "4e", 0, 0, 0.1326], ["Cu", "4e", 0, 0, 0.4348], ["O", "8g", 0, 0.5, 0.0675], ["Br", "4e", 0, 0, 0.3078]], "relaxed_in": "r²SCAN+rVV10", "starting_structure": "a calculated one from the Materials Project"}, "values": {"infrared_active_lines": 9, "strongest_line_cm-1": 617, "its_intensity_km_per_mol": 2195, "total_intensity_km_per_mol": 5380, "highest_polar_longitudinal_frequency_cm-1": 685, "lines": [{"frequency_cm-1": 58, "symmetry": "Eg", "relative_intensity": null, "raman_active": true, "kinetic_energy": "Br 56%, Ca 21%, Cu 15%"}, {"frequency_cm-1": 84, "symmetry": "Eu (⊥ c)", "relative_intensity": 2, "raman_active": false, "kinetic_energy": "Br 60%, Cu 19%"}, {"frequency_cm-1": 94, "symmetry": "A1g", "relative_intensity": null, "raman_active": true, "kinetic_energy": "Br 53%, Cu 34%"}, {"frequency_cm-1": 113, "symmetry": "Eg", "relative_intensity": null, "raman_active": true, "kinetic_energy": "Br 41%, Cu 35%"}, {"frequency_cm-1": 120, "symmetry": "A2u (∥ c)", "relative_intensity": 3, "raman_active": false, "kinetic_energy": "Br 62%, Cu 29%"}, {"frequency_cm-1": 138, "symmetry": "A1g", "relative_intensity": null, "raman_active": true, "kinetic_energy": "Cu 62%, Br 36%"}, {"frequency_cm-1": 166, "symmetry": "Eu (⊥ c)", "relative_intensity": 6, "raman_active": false, "kinetic_energy": "Ca 95%"}, {"frequency_cm-1": 171, "symmetry": "A2u (∥ c)", "relative_intensity": 4, "raman_active": false, "kinetic_energy": "Ca 55%, Cu 40%"}, {"frequency_cm-1": 191, "symmetry": "Eg", "relative_intensity": null, "raman_active": true, "kinetic_energy": "Ca 68%, Cu 23%"}, {"frequency_cm-1": 201, "symmetry": "B2u", "relative_intensity": null, "raman_active": false, "kinetic_energy": "O 100%"}, {"frequency_cm-1": 214, "symmetry": "Eu (⊥ c)", "relative_intensity": 35, "raman_active": false, "kinetic_energy": "Ca 68%, Cu 26%"}, {"frequency_cm-1": 232, "symmetry": "A1g", "relative_intensity": null, "raman_active": true, "kinetic_energy": "Ca 73%"}, {"frequency_cm-1": 279, "symmetry": "B1g", "relative_intensity": null, "raman_active": true, "kinetic_energy": "O 100%"}, {"frequency_cm-1": 314, "symmetry": "A2u (∥ c)", "relative_intensity": 12, "raman_active": false, "kinetic_energy": "Ca 73%, O 25%"}, {"frequency_cm-1": 344, "symmetry": "Eu (⊥ c)", "relative_intensity": 58, "raman_active": false, "kinetic_energy": "O 84%"}, {"frequency_cm-1": 352, "symmetry": "Eg", "relative_intensity": null, "raman_active": true, "kinetic_energy": "O 85%"}, {"frequency_cm-1": 359, "symmetry": "A2u (∥ c)", "relative_intensity": 25, "raman_active": false, "kinetic_energy": "O 58%, Ca 40%"}, {"frequency_cm-1": 425, "symmetry": "A1g", "relative_intensity": null, "raman_active": true, "kinetic_energy": "O 81%, Ca 17%"}, {"frequency_cm-1": 614, "symmetry": "Eg", "relative_intensity": null, "raman_active": true, "kinetic_energy": "O 87%", "motion": "stretches Cu–O"}, {"frequency_cm-1": 617, "symmetry": "Eu (⊥ c)", "relative_intensity": 100, "raman_active": false, "kinetic_energy": "O 87%", "motion": "stretches Cu–O"}]}, "ground_state": {"method": "r²SCAN+rVV10", "program": "dft", "energy_above_hull_meV_per_atom": 0, "magnetic_order": "antiferromagnetic"}, "notes_on_the_results": {"notes": ["The Born charges, as means over directions and each element's atoms, are 2.41 for Ca, 1.87 for Cu, −2.12 for O and −1.25 for Br. A line's dipole needn't follow from the mean Born charges, since their principal values run from 0.76 to 2.42 for Cu and from −3.07 to −1.48 for O."]}, "run_times": {"this_property": ["r²SCAN+rVV10 finite-difference Γ-point phonons with their ground state (22 atoms, 64 k-points, spin-polarised): 3.6 min on 16 vCPUs (AMD EPYC).", "r²SCAN+rVV10 single point with Berry-phase polarisation, 15 runs (22 atoms, 7×7×7 k-mesh, spin-polarised): 24 s to 2.7 min each on 16 vCPUs, summing to 21 min.", "HSE06 single point (22 atoms, 32 k-points, spin-polarised): 65 s on 16 vCPUs (AMD EPYC).", "HSE06 DFPT permittivity and Born charges with their ground state (22 atoms, 32 k-points, further k-points of its own for the field's response, spin-polarised): 10 min on 32 vCPUs (AMD EPYC).", "Together these used 12 vCPU-hours."]}}